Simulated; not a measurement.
{"series": "Exchange of X in WX4 with NH3, in the gas", "what_changes": "the ligand X", "about": "These values are gathered from the members' own records, and the series may have further members that aren't given here. A pair of members is compared in the methods that have both. The methods disagree on it if two put it in opposite orders, each by more than any stated margin, and it's otherwise too close to tell if one is within that margin. Signs are counted likewise. A percentage is null where the mean size is within the margin. Agreement between methods doesn't show that they're right.", "quantities": [{"quantity": "the reaction's enthalpy at 298 K, in kJ/mol", "methods_and_checks": ["Single points, in Gaussian bases, on PBE0-D3(BJ) structures, with shared vibrational and spin–orbit terms. CCSD(T) is in a triple-zeta basis, with MP2's correction to quadruple zeta. A member may never have been made. The check that follows covers only the members that are marked as within it. On 30 measured exchange enthalpies (nearly all the mean, per ligand, of replacing all of a centre's halides, methyls or hydrides with HF or water), ωB97M-V is off by a mean of 5 kJ/mol (11%), and passes the marks that were set beforehand."], "members": [{"member": "WF4 (X = F)", "note": "In ωB97M-V, the saddle is a mixture of spins (⟨S²⟩ is 0.47, against 0.00 for a pure singlet), and its energy isn't corrected for that. Its own record has more doubts.", "ωB97M-V": 44.1, "PBE0-D3(BJ)": 39.1, "r²SCAN-D4": 45.3, "ωB97M(2)": 39.2, "CCSD(T)": 34.5}, {"member": "WCl4 (X = Cl)", "ωB97M-V": 38.6, "PBE0-D3(BJ)": 43.5, "r²SCAN-D4": 47.8, "ωB97M(2)": 39.8, "CCSD(T)": 38.0}, {"member": "WBr4 (X = Br)", "ωB97M-V": 42.6, "PBE0-D3(BJ)": 50.9, "r²SCAN-D4": 53.5, "ωB97M(2)": 51.4, "CCSD(T)": 47.5}], "agreement": {"margin": 4.0, "all methods": {"on_each_member's_sign": {"agree": 3, "disagree": 0}, "on_each_pair's_order": {"agree": 0, "disagree": 1, "too_close_to_tell": 2}}, "PBE0-D3(BJ) against ωB97M-V": {"on_each_member's_sign": {"agree": 3, "disagree": 0}, "on_each_pair's_order": {"agree": 0, "disagree": 1, "too_close_to_tell": 2}, "mean_difference": 2.73, "mean_absolute_difference_as_percent_of_the_mean_size": 14.5, "mean_absolute_difference_in_changes_between_members_as_percent_of_their_mean_size": null}, "r²SCAN-D4 against ωB97M-V": {"on_each_member's_sign": {"agree": 3, "disagree": 0}, "on_each_pair's_order": {"agree": 0, "disagree": 0, "too_close_to_tell": 3}, "mean_difference": 7.1, "mean_absolute_difference_as_percent_of_the_mean_size": 17.0, "mean_absolute_difference_in_changes_between_members_as_percent_of_their_mean_size": null}, "ωB97M(2) against ωB97M-V": {"on_each_member's_sign": {"agree": 3, "disagree": 0}, "on_each_pair's_order": {"agree": 0, "disagree": 0, "too_close_to_tell": 3}, "mean_difference": 1.7, "mean_absolute_difference_as_percent_of_the_mean_size": 11.9, "mean_absolute_difference_in_changes_between_members_as_percent_of_their_mean_size": null}, "CCSD(T) against ωB97M-V": {"on_each_member's_sign": {"agree": 3, "disagree": 0}, "on_each_pair's_order": {"agree": 0, "disagree": 0, "too_close_to_tell": 3}, "mean_difference": -1.77, "mean_absolute_difference_as_percent_of_the_mean_size": 12.1, "mean_absolute_difference_in_changes_between_members_as_percent_of_their_mean_size": null}}}, {"quantity": "the saddle point's enthalpy over the separate reactants at 298 K, in kJ/mol", "methods_and_checks": ["Single points, in Gaussian bases, on PBE0-D3(BJ) structures, with shared vibrational and spin–orbit terms. CCSD(T) is in a triple-zeta basis, with MP2's correction to quadruple zeta. A member may never have been made. The check that follows covers only the members that are marked as within it. A check on 9 measured activation energies (of β-hydride elimination from alkyls of B, Al and Ga, and of the decay of SiH4, Si2H6 and GeH4) missed its marks, as only 5 gave a saddle in PBE0. With ωB97M-V added for such saddles, 9 of the same cases give one, and ωB97M-V is off by a mean of 10 kJ/mol (6.3%), and most on Si2H6, whose saddle lies under its products. Its changes between like molecules are 83% off, and too few are clear for a verdict. Any complex of the two reactants isn't calculated here. Where a Lewis acid meets a base such as NH3 or H2O, the barrier from their complex can be higher by 100 kJ/mol or more."], "members": [{"member": "WF4 (X = F)", "note": "In ωB97M-V, the saddle is a mixture of spins (⟨S²⟩ is 0.47, against 0.00 for a pure singlet), and its energy isn't corrected for that. Its own record has more doubts.", "ωB97M-V": 57.1, "PBE0-D3(BJ)": 44.6, "r²SCAN-D4": 44.6, "ωB97M(2)": 63.0, "CCSD(T)": 65.7}, {"member": "WCl4 (X = Cl)", "ωB97M-V": 43.3, "PBE0-D3(BJ)": 41.4, "r²SCAN-D4": 45.1, "ωB97M(2)": 43.5, "CCSD(T)": 45.6}, {"member": "WBr4 (X = Br)", "ωB97M-V": 52.8, "PBE0-D3(BJ)": 51.5, "r²SCAN-D4": 56.4, "ωB97M(2)": 57.4, "CCSD(T)": 56.0}], "agreement": {"margin": 4.0, "all methods": {"on_each_member's_sign": {"agree": 3, "disagree": 0}, "on_each_pair's_order": {"agree": 1, "disagree": 1, "too_close_to_tell": 1}}, "PBE0-D3(BJ) against ωB97M-V": {"on_each_member's_sign": {"agree": 3, "disagree": 0}, "on_each_pair's_order": {"agree": 1, "disagree": 1, "too_close_to_tell": 1}, "mean_difference": -5.23, "mean_absolute_difference_as_percent_of_the_mean_size": 10.2, "mean_absolute_difference_in_changes_between_members_as_percent_of_their_mean_size": 81.2}, "r²SCAN-D4 against ωB97M-V": {"on_each_member's_sign": {"agree": 3, "disagree": 0}, "on_each_pair's_order": {"agree": 1, "disagree": 1, "too_close_to_tell": 1}, "mean_difference": -2.37, "mean_absolute_difference_as_percent_of_the_mean_size": 11.7, "mean_absolute_difference_in_changes_between_members_as_percent_of_their_mean_size": 116.7}, "ωB97M(2) against ωB97M-V": {"on_each_member's_sign": {"agree": 3, "disagree": 0}, "on_each_pair's_order": {"agree": 3, "disagree": 0}, "mean_difference": 3.57, "mean_absolute_difference_as_percent_of_the_mean_size": 7.0, "mean_absolute_difference_in_changes_between_members_as_percent_of_their_mean_size": 41.3}, "CCSD(T) against ωB97M-V": {"on_each_member's_sign": {"agree": 3, "disagree": 0}, "on_each_pair's_order": {"agree": 3, "disagree": 0}, "mean_difference": 4.7, "mean_absolute_difference_as_percent_of_the_mean_size": 9.2, "mean_absolute_difference_in_changes_between_members_as_percent_of_their_mean_size": 45.7}}}]}